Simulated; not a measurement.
{"material": "amorphous Sc₀.₈Zr₀.₂O₁.₆ on GaN", "family": "amorphous insulators on GaN and silicon carbide", "design": {"channel": "GaN", "host": "Sc", "guest": "Zr", "share": 0.2, "nitrogen": 0}, "what": "one cell of amorphous Sc₀.₈Zr₀.₂O₁.₆", "formula": "Sc32Zr8O64", "method": "Quenched from the melt with the learned potential PET-MAD, which also gave the vibrations, and relaxed with its cell in r²SCAN (our DFT code). The gap with vibrations is from one snapshot, so its difference from the gap at rest is noisy. A gap is at Γ. It passes over one filled level for every 20 anions, and up to as many empty ones that are spread over fewer than ten atoms. Our DFT code is version 0.2.0, and VASP is version 6.6.1, in our patched build r10. PET-MAD gives forces in two ways, as the gradient of its energy and by a quicker direct prediction, which needn't agree with it. This cell was quenched with the gradient, and the glasses in the method's own check against measurements with the direct forces. The optical permittivity is from r²SCAN in VASP.", "check_against_measurements": {"summary": "Barriers for holes were compared with 18 photoemission values from three groups, mostly of simple oxides on GaN. A change of insulator within one group's values was 0.63 eV off, against 1.03 eV for predicting no change, but among the metal oxides alone it was hardly better than predicting no change. Barriers for electrons failed the same check (1.6 eV off, no better than no change), and oxynitrides, the interface's own dipole and the other properties are unchecked.", "properties": {"barrier for holes": {"bar": "missed, with an error in a change of 0.63 eV, where 0.5 was allowed and predicting no change gives 1.03", "least_change_taken_as_resolved": "0.65 eV"}}, "failed": {"barrier for electrons": "an error in a change of 1.63 eV, against a bar of 0.50 and 1.60 for predicting no change"}}, "known_limit": "Against 12 measured cases on GaN and SiC, ten of this method's conduction edges were within about 0.8 eV, as often high as low. MgO's was about 3 eV too low, and that of an oxide of Al and Ti 1.5 eV too high. So a change in the barrier for electrons between insulators was no better than predicting none.", "caveats": ["By our own rule, a cell is partly crystallised if its cations' strongest Bragg peak is over half a perfect crystal's. Glassy ones have 0.15 to 0.4 of it, and some lie between.", "The hybrid's gaps of these glasses can miss those of real films by about 2 eV either way. Silica's is 9.9 eV against a measured 8.9 (Afanas'ev and Stesmans, 2000), and MgO's barriers on GaN are 2.3 eV for holes and 0.1 for electrons, against a measured 1.2 and 2.8 (Supardan and colleagues, 2019)."], "quench_ps": 13.8, "partly_crystallised": false, "density_g_cm3": 4.066, "optical_permittivity_zz": 4.286, "gap_ev": {"r2scan": 4.138, "hse06": 5.245, "dielectric_dependent_pbe0": 5.85, "dielectric_dependent_pbe0_with_vibrations": 5.497}, "cations": {"Sc": {"anions_around": 5.938, "median_bond_angstrom": 2.11}, "Zr": {"anions_around": 6.375, "median_bond_angstrom": 2.091}}, "largest_force_left_ev_angstrom": 0.034, "structure_from_learned_potential": {"lattice_angstrom": [[10.933, 0.0, 0.0], [0.0, 10.933, 0.0], [0.0, 0.0, 10.933]], "sites_fractional": [["O", 0.809, 0.2774, 0.85], ["O", 0.3056, 0.4012, 0.6672], ["Sc", 0.7308, 0.69, 0.9196], ["O", 0.8069, 0.5261, 0.8662], ["Sc", 0.0018, 0.5498, 0.8806], ["Zr", 0.0084, 0.4245, 0.2201], ["O", 0.757, 0.0301, 0.3123], ["O", 0.6309, 0.0544, 0.0982], ["Zr", 0.7824, 0.627, 0.2635], ["O", 0.5915, 0.7295, 0.2767], ["O", 0.6718, 0.5888, 0.0772], ["Zr", 0.562, 0.9901, 0.9348], ["Sc", 0.2368, 0.5663, 0.3432], ["O", 0.5774, 0.2869, 0.1379], ["O", 0.3426, 0.6296, 0.4897], ["Sc", 0.7154, 0.4147, 0.9937], ["Sc", 0.3318, 0.9224, 0.2236], ["O", 0.8155, 0.818, 0.2317], ["Sc", 0.3227, 0.7321, 0.9229], ["O", 0.1096, 0.6331, 0.4784], ["Sc", 0.0766, 0.71, 0.1202], ["Zr", 0.4984, 0.6326, 0.1368], ["Sc", 0.8004, 0.9173, 0.7069], ["Sc", 0.1862, 0.2585, 0.7786], ["O", 0.55, 0.3825, 0.9364], ["Sc", 0.1644, 0.8172, 0.437], ["O", 0.6981, 0.8529, 0.0169], ["O", 0.4464, 0.8952, 0.6007], ["Zr", 0.3178, 0.9613, 0.7214], ["O", 0.5172, 0.4146, 0.4696], ["O", 0.3884, 0.2247, 0.3854], ["Zr", 0.6494, 0.9081, 0.2138], ["O", 0.8313, 0.6889, 0.4302], ["Sc", 0.4354, 0.4709, 0.8215], ["O", 0.3281, 0.3243, 0.1498], ["O", 0.3106, 0.3491, 0.907], ["Sc", 0.854, 0.8708, 0.419], ["Sc", 0.7026, 0.1221, 0.4755], ["O", 0.0992, 0.1707, 0.9275], ["O", 0.7016, 0.7806, 0.7607], ["O", 0.2739, 0.9569, 0.4006], ["Sc", 0.2225, 0.2384, 0.2864], ["Sc", 0.946, 0.63, 0.5633], ["O", 0.0686, 0.6362, 0.7213], ["Sc", 0.731, 0.1853, 0.1849], ["O", 0.2078, 0.0567, 0.1783], ["O", 0.0505, 0.2474, 0.1768], ["Sc", 0.2339, 0.5714, 0.6318], ["O", 0.0887, 0.1527, 0.3816], ["O", 0.6513, 0.5057, 0.3182], ["O", 0.1577, 0.6425, 0.9651], ["O", 0.5504, 0.1451, 0.5763], ["Sc", 0.2101, 0.0384, 0.9807], ["Sc", 0.9589, 0.2489, 0.0026], ["O", 0.6787, 0.2581, 0.3506], ["O", 0.1563, 0.3997, 0.3507], ["O", 0.396, 0.0549, 0.0396], ["O", 0.2995, 0.1148, 0.5938], ["O", 0.0434, 0.4226, 0.0171], ["Sc", 0.4992, 0.348, 0.2939], ["O", 0.5228, 0.1573, 0.8661], ["O", 0.9313, 0.6003, 0.1592], ["O", 0.4197, 0.7948, 0.0924], ["Sc", 0.6832, 0.5177, 0.7082], ["Sc", 0.2323, 0.461, 0.0376], ["O", 0.8827, 0.4605, 0.3503], ["O", 0.4502, 0.8673, 0.8421], ["O", 0.8265, 0.3356, 0.1164], ["O", 0.8869, 0.0867, 0.0927], ["O", 0.496, 0.9664, 0.3077], ["Sc", 0.7418, 0.4014, 0.4476], ["O", 0.7001, 0.0305, 0.8138], ["Sc", 0.5166, 0.5974, 0.4286], ["Sc", 0.4254, 0.032, 0.4702], ["O", 0.3863, 0.5682, 0.9985], ["Sc", 0.4301, 0.2939, 0.5706], ["O", 0.9315, 0.8086, 0.6175], ["Sc", 0.6563, 0.2066, 0.7508], ["O", 0.1657, 0.8991, 0.6262], ["O", 0.0529, 0.1875, 0.6571], ["O", 0.3472, 0.6493, 0.7547], ["Sc", 0.1253, 0.0755, 0.533], ["O", 0.7509, 0.9601, 0.5405], ["O", 0.8395, 0.4779, 0.6086], ["Sc", 0.0552, 0.8186, 0.7633], ["O", 0.7796, 0.243, 0.586], ["O", 0.5653, 0.3745, 0.7021], ["O", 0.2086, 0.8779, 0.8691], ["O", 0.5734, 0.6065, 0.8301], ["Zr", 0.8882, 0.9185, 0.0009], ["O", 0.6041, 0.6289, 0.5831], ["O", 0.413, 0.5338, 0.2661], ["Sc", 0.919, 0.3105, 0.6954], ["O", 0.2908, 0.1052, 0.8266], ["O", 0.9214, 0.736, 0.9361], ["Sc", 0.5256, 0.7479, 0.7016], ["O", 0.0451, 0.8986, 0.0945], ["O", 0.9424, 0.954, 0.8315], ["O", 0.0231, 0.9255, 0.3908], ["Zr", 0.4396, 0.2463, 0.0139], ["O", 0.1546, 0.5476, 0.182], ["O", 0.2107, 0.7627, 0.2639], ["Sc", 0.0319, 0.0541, 0.2322], ["O", 0.0546, 0.3996, 0.779]]}, "structure_after_r2scan": {"lattice_angstrom": [[10.825, -0.032, -0.163], [-0.032, 10.901, -0.012], [-0.163, -0.012, 11.051]], "sites_fractional": [["O", 0.8173, 0.2708, 0.8414], ["O", 0.3074, 0.3993, 0.6675], ["Sc", 0.729, 0.6897, 0.9239], ["O", 0.8041, 0.5235, 0.8727], ["Sc", 0.9999, 0.5491, 0.8775], ["Zr", 0.0049, 0.4237, 0.2154], ["O", 0.7661, 0.0341, 0.3123], ["O", 0.628, 0.0569, 0.1031], ["Zr", 0.7817, 0.627, 0.2645], ["O", 0.591, 0.732, 0.2791], ["O", 0.6678, 0.5926, 0.0805], ["Zr", 0.5624, 0.9909, 0.9383], ["Sc", 0.2334, 0.5676, 0.343], ["O", 0.5816, 0.2943, 0.1361], ["O", 0.3442, 0.6233, 0.4928], ["Sc", 0.7084, 0.4216, 0.0052], ["Sc", 0.3304, 0.9211, 0.2289], ["O", 0.8158, 0.817, 0.2393], ["Sc", 0.3217, 0.7313, 0.9236], ["O", 0.1085, 0.6344, 0.4796], ["Sc", 0.0715, 0.7099, 0.1149], ["Zr", 0.4939, 0.6342, 0.1436], ["Sc", 0.7949, 0.9156, 0.704], ["Sc", 0.1876, 0.2595, 0.7776], ["O", 0.5489, 0.3818, 0.9348], ["Sc", 0.1629, 0.8174, 0.437], ["O", 0.6989, 0.856, 0.019], ["O", 0.447, 0.894, 0.6065], ["Zr", 0.3192, 0.963, 0.7238], ["O", 0.5295, 0.4144, 0.4711], ["O", 0.3903, 0.2291, 0.3868], ["Zr", 0.6525, 0.9108, 0.217], ["O", 0.8253, 0.6865, 0.4331], ["Sc", 0.4333, 0.469, 0.8209], ["O", 0.3316, 0.3248, 0.1489], ["O", 0.3087, 0.3496, 0.908], ["Sc", 0.8535, 0.87, 0.4249], ["Sc", 0.7019, 0.1225, 0.4716], ["O", 0.0984, 0.1718, 0.9264], ["O", 0.7033, 0.7775, 0.7649], ["O", 0.2758, 0.9557, 0.4016], ["Sc", 0.2247, 0.2398, 0.2828], ["Sc", 0.9443, 0.6288, 0.5627], ["O", 0.0655, 0.6377, 0.7197], ["Sc", 0.734, 0.1873, 0.1859], ["O", 0.2107, 0.0565, 0.178], ["O", 0.0515, 0.2462, 0.1733], ["Sc", 0.2321, 0.5691, 0.6308], ["O", 0.0945, 0.1522, 0.3771], ["O", 0.6473, 0.5052, 0.314], ["O", 0.1564, 0.6413, 0.9645], ["O", 0.5541, 0.1455, 0.5781], ["Sc", 0.2084, 0.0376, 0.9798], ["Sc", 0.956, 0.2489, 0.996], ["O", 0.678, 0.2583, 0.3477], ["O", 0.1546, 0.4004, 0.3466], ["O", 0.3957, 0.057, 0.0355], ["O", 0.3046, 0.1127, 0.5937], ["O", 0.0404, 0.4225, 0.0131], ["Sc", 0.5022, 0.3498, 0.2933], ["O", 0.5268, 0.1577, 0.8679], ["O", 0.9274, 0.6006, 0.1592], ["O", 0.4117, 0.7953, 0.0964], ["Sc", 0.6835, 0.5147, 0.7111], ["Sc", 0.2317, 0.461, 0.0382], ["O", 0.8829, 0.4603, 0.3483], ["O", 0.4513, 0.8646, 0.8455], ["O", 0.8296, 0.3362, 0.1161], ["O", 0.8842, 0.087, 0.0875], ["O", 0.5014, 0.9692, 0.3132], ["Sc", 0.7432, 0.4013, 0.4473], ["O", 0.7021, 0.0261, 0.8178], ["Sc", 0.5187, 0.5982, 0.4315], ["Sc", 0.4294, 0.028, 0.4761], ["O", 0.3878, 0.568, 0.9993], ["Sc", 0.4337, 0.2956, 0.5688], ["O", 0.9285, 0.8114, 0.612], ["Sc", 0.6577, 0.2021, 0.7507], ["O", 0.1677, 0.8986, 0.6236], ["O", 0.0565, 0.187, 0.6522], ["O", 0.3447, 0.6477, 0.7561], ["Sc", 0.1279, 0.075, 0.5287], ["O", 0.7422, 0.9579, 0.5377], ["O", 0.8387, 0.4775, 0.6104], ["Sc", 0.0571, 0.8212, 0.7553], ["O", 0.7826, 0.2428, 0.5795], ["O", 0.5651, 0.3709, 0.7046], ["O", 0.2089, 0.878, 0.8666], ["O", 0.5727, 0.6038, 0.8301], ["Zr", 0.8873, 0.9219, 0.9915], ["O", 0.6037, 0.6298, 0.5881], ["O", 0.4092, 0.5361, 0.2704], ["Sc", 0.9216, 0.308, 0.6915], ["O", 0.2887, 0.1061, 0.8266], ["O", 0.9199, 0.7356, 0.9433], ["Sc", 0.5225, 0.7443, 0.705], ["O", 0.0453, 0.9014, 0.0906], ["O", 0.9439, 0.9505, 0.8249], ["O", 0.023, 0.9289, 0.3943], ["Zr", 0.4403, 0.2466, 0.0132], ["O", 0.1531, 0.5479, 0.1788], ["O", 0.2063, 0.7625, 0.2667], ["Sc", 0.0314, 0.0538, 0.2292], ["O", 0.0584, 0.4017, 0.7759]]}, "run_times": ["r²SCAN and HSE06 on the channel's crystal in our DFT code (4 atoms): 11 s on 16 vCPUs (Intel Xeon).", "melt and quench of the insulator on the channel with PET-MAD, 10 runs (281 atoms): 727 to 2,314 s each on 16 vCPUs (AMD EPYC, Intel Xeon).", "r²SCAN relaxation of the stack in our DFT code, 10 runs (371 atoms): 341 to 900 s each on 16 vCPUs (AMD EPYC, Intel Xeon).", "melt, quench and vibrations of the glass with PET-MAD, on its energy's gradient, 6 runs (104 atoms): 3,271 to 3,430 s each on 4 vCPUs (AMD EPYC).", "r²SCAN relaxation of the glass in our DFT code, 6 runs (104 atoms): 71 to 165 s each on 16 vCPUs (AMD EPYC, Intel Xeon).", "levels of the glass in our DFT code, once with HSE06 and twice with dielectric-dependent PBE0, 6 runs (104 atoms): 218 to 514 s each on 16 vCPUs (AMD EPYC, Intel Xeon)."]}